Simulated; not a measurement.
{"formula": "Sr2Ag5Zn4", "space_group": "Fmmm", "property": "plasma frequency and Fermi velocity", "method": {"name": "r²SCAN", "program": "The DFT code and BoltzTraP2 26.3.1", "known_error": "In our tests on 28 metals, its plasma frequencies missed the measured ones by 13% in the median and were mostly too high, most of all in the magnets Fe and FeSn, at 1.7 and 2.6 times the measured."}, "notes": ["BoltzTraP2 interpolated the bands from 2799 irreducible k-points. The sums over the Fermi surface are at 300 K, without spin–orbit coupling. The plasma frequency is Drude's, unscreened. All electrons are taken to have one mean free path λ, which isn't calculated. Correlations that make electrons heavier are left out."], "structure": {"cell": {"a": 5.91, "b": 9.788, "c": 16.219}, "sites": [["Sr", "8i", 0, 0, 0.3628], ["Ag", "4a", 0, 0, 0], ["Ag", "8e", 0.25, 0.25, 0], ["Ag", "8f", 0.25, 0.25, 0.25], ["Zn", "16m", 0, 0.1535, 0.1299]], "relaxed_in": "r²SCAN", "starting_structure": "a calculated one from the Alexandria database"}, "values": {"plasma_frequency_eV": 4.64, "rms_fermi_velocity_1e5_m_per_s": 6.72, "resistivity_times_mean_free_path_1e-16_ohm_m2": 17.1, "lowest_plasma_frequency_eV": 4.22, "highest_plasma_frequency_eV": 5.12, "resistivity_times_mean_free_path_along_best_axis_1e-16_ohm_m2": 13.9, "resistivity_times_mean_free_path_along_worst_axis_1e-16_ohm_m2": 20.4}, "ground_state": {"method": "r²SCAN", "program": "dft", "energy_above_hull_meV_per_atom": 39, "magnetic_order": "none"}, "notes_on_the_results": {"notes": ["The plasma frequency is 5.12 eV along c, 4.54 along b and 4.22 along a, with a root mean square of 4.64. On their own k-mesh, these sums have 0.39 states per eV and atom at the Fermi level.", "The resistivity times λ is 13.9 × 10⁻¹⁶ Ω m² along c, 18.2 along b and 20.4 along a, with a harmonic mean of 17.1."]}, "run_times": {"this_property": ["r²SCAN single point with band energies, 11 runs (11 atoms, 245 k-points): from 13 s (bands at 66 k-points) to 49 s (bands at 1,066 k-points) on 16 vCPUs (AMD EPYC), summing to 5.8 min.", "BoltzTraP2, band interpolation and Boltzmann transport, 5 runs (11 atoms, 6 bands): from 7 s (66 irreducible k-points) to 55 s (2,799 irreducible k-points) on 4 vCPUs (AMD EPYC), summing to 91 s.", "Together these used 98 vCPU-minutes."]}}